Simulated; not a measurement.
{"formula": "Pd6Bi", "space_group": "R-3m", "property": "plasma frequency and Fermi velocity", "method": {"name": "r²SCAN", "program": "The DFT code and BoltzTraP2 26.3.1", "known_error": "In our tests on 28 metals, its plasma frequencies missed the measured ones by 13% in the median and were mostly too high, most of all in the magnets Fe and FeSn, at 1.7 and 2.6 times the measured."}, "notes": ["BoltzTraP2 interpolated the bands from 1513 irreducible k-points. The sums over the Fermi surface are at 300 K, without spin–orbit coupling. The plasma frequency is Drude's, unscreened. All electrons are taken to have one mean free path λ, which isn't calculated. Correlations that make electrons heavier are left out."], "structure": {"cell": {"a": 4.513, "c": 19.33}, "sites": [["Pd", "6c", 0, 0, 0.1424], ["Pd", "6c", 0, 0, 0.2854], ["Pd", "6c", 0, 0, 0.4325], ["Bi", "3a", 0, 0, 0]], "relaxed_in": "r²SCAN", "starting_structure": "a calculated one from the Alexandria database"}, "values": {"plasma_frequency_eV": 4.51, "rms_fermi_velocity_1e5_m_per_s": 4.99, "resistivity_times_mean_free_path_1e-16_ohm_m2": 13.3, "lowest_plasma_frequency_eV": 2.83, "highest_plasma_frequency_eV": 5.14, "resistivity_times_mean_free_path_along_best_axis_1e-16_ohm_m2": 10.5, "resistivity_times_mean_free_path_along_worst_axis_1e-16_ohm_m2": 28.5}, "ground_state": {"method": "r²SCAN", "program": "dft", "energy_above_hull_meV_per_atom": 41, "magnetic_order": "none"}, "notes_on_the_results": {"notes": ["The plasma frequency is 5.14 eV in the ab plane and 2.83 along c, with a root mean square of 4.51. On their own k-mesh, these sums have 0.51 states per eV and atom at the Fermi level.", "The resistivity times λ is 10.5 × 10⁻¹⁶ Ω m² in the ab plane and 28.5 along c, with a harmonic mean of 13.3."]}, "run_times": {"this_property": ["r²SCAN single point with band energies, 2 runs (7 atoms, 392 k-points): 15 s (bands at 80 k-points) and 19 s (bands at 213 k-points) on 4 vCPUs (AMD EPYC).", "r²SCAN single point with band energies, 6 runs (7 atoms, 392 k-points): from 10 s (bands at 320 k-points) to 12 s (bands at 757 k-points) on 16 vCPUs (AMD EPYC), summing to 67 s.", "BoltzTraP2, band interpolation and Boltzmann transport, 4 runs (7 atoms, 5 bands): from 7 s (80 irreducible k-points) to 22 s (1,513 irreducible k-points) on 4 vCPUs (AMD EPYC), summing to 47 s.", "Together these used 23 vCPU-minutes."]}}